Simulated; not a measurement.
{"material": "P-3m1 Ta₂C(01-11) on Pm-3m LaB₆(111)", "family": "joints between two conductors", "design": {"substrate": "LaB6", "film": "Ta2C", "fit": 1}, "method": "One abrupt interface between two stoichiometric slabs in vacuum, at 0 K, with the film strained to the substrate. Indices are on the axes of each space group's standard setting. Each crystal was relaxed beforehand in r²SCAN+rVV10 in VASP. The learned potential PET-MAD ranked its faces and endings, and with D3 chose the arrangement, and but for magnetic metals and some other magnets set the film's thinning and inner displacements and each slab's far face, which DFT holds as they are. r²SCAN+rVV10 in our DFT code (PAW, 480 eV, dipole correction) relaxed up to 6 Å on each side of the interface, and the same atoms of each slab alone, for up to three pairs of endings. The values are those of the pair with the highest work of separation less the cost of its two cuts, which is the potential's less what the bare slabs gain in DFT.", "check_against_measurements": {"summary": "The works were compared with published values for 30 pairs. The 6 pairs of solid elements, whose values rest on estimated surface energies, were 0.27 J/m² off (root mean square), but the 24 of a metal on a carbide, nitride or boride, mostly measured as liquid drops and then raised by 28% (the median by which the solid metals' calculated surface energies exceed their liquids' measured surface tensions), were 1.3 J/m² too high on average, and their differences hardly beat predicting none (1.15 against 1.26 J/m²). The work functions of 41 faces, nearly all of elements, were 0.31 eV off, and 0.11 eV too low on average. Works between other compounds, and the distance, are unchecked. About a fifth of the library was added after this comparison: most of its magnets, ordered alloys and semimetals, every crystal of over 24 atoms, and those with Pr, Nd or a noble gas.", "properties": {"work of separation": {"bar": "missed, with an error in a change of 1.18 J/m², against a bar of 0.45 and 1.44 for predicting no change", "least_change_taken_as_resolved": "1.45 J/m²"}, "contact potential": {"bar": "missed, with an error in a change of 0.41 eV, against a bar of 0.30 and 0.82 for predicting no change", "least_change_taken_as_resolved": "0.45 eV"}}}, "warnings": ["Nothing tests how far the two crystals would react in time, or whether this interface could be grown. Other faces, endings or oxygen contents can give very different values."], "substrate": {"formula": "LaB6", "space_group": "Pm-3m", "lattice_lengths_A": [4.148, 4.148, 4.148], "face": "(111)", "cells_in_the_ending": 1, "outer_planes_before_relaxing": "B₃, La at 0.5 Å, B₃ at 1.0 Å, B₃ at 2.4 Å", "on_the_relaxed_bare_face": "each element's outermost atom lies at a depth of 0.0 Å for B and 0.4 Å for La", "bare_work_function_eV": 3.89}, "film": {"formula": "Ta2C", "space_group": "P-3m1", "lattice_lengths_A": [3.103, 3.103, 4.935], "face": "(01-11)", "cells_in_the_ending": 1, "outer_planes_before_relaxing": "TaC, Ta at 0.4 Å, TaC at 2.5 Å, Ta at 2.7 Å", "on_the_relaxed_bare_face": "each element's outermost atom lies at a depth of 0.0 Å for C and 0.1 Å for Ta", "note": "The lattice lengths are the unstrained crystal's, and the bare levels the strained film's.", "bare_work_function_eV": 4.55}, "fit": "7 cells of Ta₂C(01-11) on 4 of LaB₆(111), with [1-213] along [10-1], in 119.2 Å² and 245 atoms; the film is strained by +0.6% and −2.9% in the plane and +0.8% along its normal", "values": {"work_of_separation_J_per_m2": 2.35, "shortest_distance_across_A": 1.66, "contact_potential_eV": 0.65}, "standard_errors": {}, "definitions": {"work_of_separation_J_per_m2": "The energy to part the interface into two relaxed slabs, with the film still strained.", "shortest_distance_across_A": "The shortest distance between an atom of the substrate and one of the film.", "contact_potential_eV": "The film's work function less the substrate's, on the bare faces that join."}, "search": ["the learned potential PET-MAD, with D3's dispersion, relaxed 32 placings, and has a work of separation of 2.62 J/m² for this one", "LaB₆ ends, before relaxing and in one cell of its face, in B₃, La at 0.5 Å, B₃ at 1.0 Å, B₃ at 2.4 Å", "Ta₂C ends, before relaxing and in one cell of its face, in TaC, Ta at 0.4 Å, TaC at 2.5 Å, Ta at 2.7 Å"], "other_endings": [], "bonding": "shortest distance across 1.66 Å (C–B, the film's atom first); contacts within 1.17 times their covalent radii and 0.7 Å of both atoms' shortest: C–B 3.4 per nm² at 1.66–1.86 Å, Ta–B 20.1 per nm² at 2.20–2.89 Å, C–La 2.5 per nm² at 2.65–3.22 Å, Ta–La 1.7 per nm² at 3.03–3.29 Å", "structure": {"cell_A": [[5.866, 0.0, 0.0], [0.0, 20.32, 0.0], [0.0, 0.0, 35.84]], "symbols": "B B B La B B B B B B La B B B B B B La B B B B B B La B B B B B B La B B B B B B La B B B B B B La B B B B B B La B B B B B B La B B B B B B La B B B B B B La B B B B B B La B B B B B B La B B B B B B La B B B B B B La B B B B B B La B B B B B B La B B B B B B La B B B B B B La B B B B B B La B B B Ta C Ta Ta C Ta Ta C Ta Ta C Ta Ta C Ta Ta C Ta Ta C Ta Ta C Ta Ta C Ta Ta C Ta Ta C Ta Ta C Ta Ta C Ta Ta C Ta Ta C Ta Ta C Ta Ta C Ta Ta C Ta Ta C Ta Ta C Ta Ta C Ta Ta C Ta Ta C Ta Ta C Ta Ta C Ta Ta C Ta Ta C Ta Ta C Ta Ta C Ta Ta C Ta Ta C Ta Ta C Ta Ta C Ta Ta C Ta Ta C Ta", "substrate_atoms": 140, "positions_from_the_learned_potential_A": [[5.06, 0.46, 6.93], [2.94, 4.15, 6.93], [0.81, 0.46, 6.93], [5.86, 3.38, 7.34], [3.8, 1.2, 7.66], [2.93, 2.69, 7.66], [2.07, 1.2, 7.66], [2.06, 2.2, 9.14], [2.93, 0.69, 9.14], [3.8, 2.2, 9.14], [0.0, 20.31, 9.7], [0.88, 2.88, 10.12], [5.86, 4.4, 10.12], [4.99, 2.88, 10.12], [4.99, 3.9, 11.56], [5.87, 2.37, 11.56], [0.88, 3.9, 11.56], [2.93, 1.69, 12.04], [3.8, 4.6, 12.52], [5.84, 1.0, 12.46], [2.04, 4.6, 12.53], [4.95, 0.53, 13.87], [2.93, 4.08, 13.93], [0.84, 0.53, 13.85], [5.79, 3.38, 14.44], [3.75, 1.2, 14.8], [2.92, 2.71, 14.85], [2.02, 1.21, 14.74], [1.93, 2.18, 16.18], [2.79, 0.66, 16.18], [3.68, 2.1, 16.33], [5.8, 0.04, 16.54], [0.62, 2.75, 16.94], [5.59, 4.12, 17.41], [4.87, 2.54, 17.43], [2.13, 5.54, 6.93], [0.0, 9.23, 6.93], [3.74, 5.54, 6.93], [2.93, 8.46, 7.34], [0.86, 6.28, 7.66], [0.0, 7.77, 7.66], [5.01, 6.28, 7.66], [5.0, 7.28, 9.14], [0.0, 5.77, 9.14], [0.87, 7.28, 9.14], [2.94, 5.07, 9.7], [3.81, 7.96, 10.12], [2.93, 9.48, 10.12], [2.05, 7.96, 10.12], [2.05, 8.98, 11.56], [2.93, 7.45, 11.56], [3.81, 8.98, 11.56], [0.0, 6.77, 12.04], [0.93, 9.65, 12.61], [2.92, 6.12, 12.55], [5.02, 9.66, 12.62], [2.03, 5.59, 13.98], [0.05, 9.12, 14.05], [3.79, 5.59, 13.97], [3.02, 8.41, 14.71], [0.84, 6.19, 15.03], [5.84, 7.72, 15.07], [4.97, 6.2, 14.99], [4.9, 7.13, 16.51], [5.76, 5.6, 16.47], [0.83, 7.17, 16.49], [2.82, 4.93, 16.7], [3.68, 7.64, 17.56], [3.2, 9.33, 17.65], [1.93, 7.75, 17.71], [5.06, 10.62, 6.93], [2.94, 14.31, 6.93], [0.81, 10.62, 6.93], [5.86, 13.54, 7.34], [3.8, 11.36, 7.66], [2.93, 12.85, 7.66], [2.07, 11.36, 7.66], [2.06, 12.36, 9.14], [2.93, 10.85, 9.14], [3.8, 12.36, 9.14], [0.0, 10.15, 9.7], [0.88, 13.04, 10.12], [5.86, 14.56, 10.12], [4.99, 13.04, 10.12], [4.99, 14.06, 11.56], [5.87, 12.53, 11.56], [0.88, 14.06, 11.56], [2.93, 11.85, 12.04], [3.81, 14.72, 12.58], [0.05, 11.18, 12.61], [2.06, 14.7, 12.58], [5.08, 10.68, 14.06], [2.98, 14.24, 14.07], [0.99, 10.67, 14.07], [0.1, 13.55, 14.58], [3.99, 11.37, 15.13], [3.11, 12.88, 15.19], [2.22, 11.37, 15.2], [2.34, 12.4, 16.75], [3.19, 10.74, 16.59], [4.11, 12.34, 16.65], [0.26, 10.08, 16.73], [1.25, 13.45, 17.62], [0.17, 14.59, 17.09], [5.33, 13.14, 17.79], [2.13, 15.7, 6.93], [0.0, 19.39, 6.93], [3.74, 15.7, 6.93], [2.93, 18.62, 7.34], [0.86, 16.44, 7.66], [0.0, 17.93, 7.66], [5.01, 16.44, 7.66], [5.0, 17.44, 9.14], [0.0, 15.93, 9.14], [0.87, 17.44, 9.14], [2.94, 15.23, 9.7], [3.81, 18.12, 10.12], [2.93, 19.64, 10.12], [2.05, 18.12, 10.12], [2.05, 19.14, 11.56], [2.93, 17.61, 11.56], [3.81, 19.14, 11.56], [0.0, 16.93, 12.04], [0.85, 19.8, 12.49], [2.92, 16.23, 12.53], [4.97, 19.82, 12.48], [2.01, 15.78, 13.96], [5.82, 19.34, 13.91], [3.79, 15.79, 13.96], [2.89, 18.68, 14.47], [0.81, 16.54, 14.91], [5.77, 18.02, 14.92], [4.92, 16.54, 14.92], [4.91, 17.54, 16.45], [5.79, 15.98, 16.31], [0.78, 17.54, 16.37], [2.85, 15.52, 16.63], [3.64, 18.3, 17.54], [2.67, 19.68, 17.1], [1.81, 18.28, 17.47], [3.75, 1.99, 28.87], [1.93, 3.04, 28.91], [0.91, 1.17, 28.61], [2.09, 3.07, 26.59], [1.03, 1.21, 26.48], [4.99, 2.24, 26.29], [1.27, 1.27, 24.28], [5.22, 2.32, 24.09], [4.15, 0.46, 23.9], [5.48, 2.4, 21.88], [4.4, 0.52, 21.68], [2.5, 1.57, 21.57], [4.57, 0.61, 19.53], [3.62, 18.99, 19.24], [0.84, 2.72, 19.12], [2.92, 4.89, 28.87], [1.09, 5.94, 28.91], [0.07, 4.08, 28.61], [1.25, 5.98, 26.59], [0.19, 4.11, 26.48], [4.16, 5.14, 26.29], [0.43, 4.17, 24.28], [4.39, 5.22, 24.09], [3.32, 3.37, 23.9], [4.64, 5.3, 21.87], [3.57, 3.44, 21.69], [1.66, 4.48, 21.52], [3.79, 3.48, 19.5], [2.68, 1.63, 19.37], [0.02, 5.65, 19.09], [2.08, 7.79, 28.87], [0.25, 8.84, 28.91], [5.1, 6.98, 28.61], [0.41, 8.88, 26.59], [5.22, 7.01, 26.48], [3.32, 8.05, 26.29], [5.46, 7.07, 24.28], [3.55, 8.12, 24.09], [2.48, 6.27, 23.9], [3.76, 8.21, 21.89], [2.72, 6.34, 21.73], [0.81, 7.37, 21.55], [2.91, 6.43, 19.58], [1.91, 4.58, 19.31], [4.93, 8.51, 19.28], [1.24, 10.69, 28.87], [5.28, 11.74, 28.91], [4.26, 9.88, 28.61], [5.44, 11.78, 26.59], [4.38, 9.92, 26.48], [2.48, 10.95, 26.29], [4.62, 9.98, 24.28], [2.71, 11.03, 24.09], [1.64, 9.17, 23.9], [2.91, 11.11, 21.89], [1.84, 9.24, 21.76], [5.78, 10.27, 21.57], [1.95, 9.35, 19.62], [1.05, 7.5, 19.23], [4.02, 11.3, 18.95], [0.4, 13.6, 28.87], [4.44, 14.65, 28.91], [3.42, 12.79, 28.61], [4.6, 14.69, 26.59], [3.54, 12.82, 26.48], [1.64, 13.85, 26.29], [3.78, 12.88, 24.28], [1.87, 13.93, 24.09], [0.8, 12.07, 23.9], [2.07, 14.0, 21.87], [0.99, 12.13, 21.71], [4.97, 13.15, 21.56], [1.11, 12.16, 19.53], [0.07, 10.35, 19.32], [3.21, 14.2, 19.33], [5.43, 16.5, 28.87], [3.6, 17.55, 28.91], [2.58, 15.69, 28.61], [3.76, 17.59, 26.59], [2.71, 15.72, 26.48], [0.8, 16.75, 26.29], [2.95, 15.78, 24.28], [1.03, 16.83, 24.09], [5.83, 14.98, 23.9], [1.25, 16.88, 21.9], [0.18, 15.01, 21.7], [4.19, 16.06, 21.57], [0.33, 15.0, 19.39], [5.04, 13.17, 19.41], [2.51, 17.13, 19.36], [4.59, 19.4, 28.87], [2.76, 0.13, 28.91], [1.74, 18.59, 28.61], [2.93, 0.17, 26.59], [1.87, 18.62, 26.48], [5.83, 19.66, 26.29], [2.11, 18.69, 24.28], [0.2, 19.73, 24.09], [4.99, 17.88, 23.9], [0.44, 19.79, 21.88], [5.24, 17.93, 21.66], [3.35, 18.96, 21.53], [5.44, 17.93, 19.43], [4.32, 16.04, 19.34], [1.7, 20.07, 19.25]], "relaxed_positions_A": [[5.06, 0.46, 6.93], [2.94, 4.15, 6.93], [0.81, 0.46, 6.93], [5.86, 3.38, 7.34], [3.8, 1.2, 7.66], [2.93, 2.69, 7.66], [2.07, 1.2, 7.66], [2.06, 2.2, 9.14], [2.93, 0.69, 9.14], [3.8, 2.2, 9.14], [0.0, 20.31, 9.7], [0.88, 2.88, 10.12], [5.86, 4.4, 10.12], [4.99, 2.88, 10.12], [4.99, 3.9, 11.56], [5.87, 2.37, 11.56], [0.88, 3.9, 11.56], [2.93, 1.69, 12.04], [3.8, 4.58, 12.53], [5.85, 1.01, 12.48], [2.04, 4.59, 12.53], [4.97, 0.52, 13.9], [2.92, 4.05, 13.94], [0.86, 0.51, 13.89], [5.82, 3.36, 14.41], [3.78, 1.17, 14.85], [2.93, 2.68, 14.88], [2.05, 1.14, 14.83], [1.97, 2.15, 16.26], [2.87, 0.63, 16.29], [3.73, 2.09, 16.38], [5.8, 0.04, 16.6], [0.64, 2.8, 16.94], [5.64, 4.18, 17.44], [4.9, 2.59, 17.47], [2.13, 5.54, 6.93], [0.0, 9.23, 6.93], [3.74, 5.54, 6.93], [2.93, 8.46, 7.34], [0.86, 6.28, 7.66], [0.0, 7.77, 7.66], [5.01, 6.28, 7.66], [5.0, 7.28, 9.14], [0.0, 5.77, 9.14], [0.87, 7.28, 9.14], [2.94, 5.07, 9.7], [3.81, 7.96, 10.12], [2.93, 9.48, 10.12], [2.05, 7.96, 10.12], [2.05, 8.98, 11.56], [2.93, 7.45, 11.56], [3.81, 8.98, 11.56], [0.0, 6.77, 12.04], [0.91, 9.64, 12.57], [2.92, 6.11, 12.55], [5.01, 9.65, 12.58], [2.03, 5.58, 13.99], [0.04, 9.12, 14.03], [3.81, 5.58, 13.98], [3.0, 8.45, 14.55], [0.86, 6.21, 15.03], [5.84, 7.75, 15.05], [4.97, 6.21, 14.99], [4.9, 7.18, 16.47], [5.78, 5.65, 16.49], [0.83, 7.22, 16.52], [2.78, 4.91, 16.71], [3.7, 7.69, 17.54], [3.17, 9.38, 17.64], [1.97, 7.86, 17.67], [5.06, 10.62, 6.93], [2.94, 14.31, 6.93], [0.81, 10.62, 6.93], [5.86, 13.54, 7.34], [3.8, 11.36, 7.66], [2.93, 12.85, 7.66], [2.07, 11.36, 7.66], [2.06, 12.36, 9.14], [2.93, 10.85, 9.14], [3.8, 12.36, 9.14], [0.0, 10.15, 9.7], [0.88, 13.04, 10.12], [5.86, 14.56, 10.12], [4.99, 13.04, 10.12], [4.99, 14.06, 11.56], [5.87, 12.53, 11.56], [0.88, 14.06, 11.56], [2.93, 11.85, 12.04], [3.8, 14.72, 12.53], [0.04, 11.19, 12.58], [2.05, 14.71, 12.53], [5.05, 10.68, 14.04], [2.95, 14.22, 14.01], [0.98, 10.68, 14.04], [0.04, 13.59, 14.47], [3.96, 11.38, 15.09], [3.06, 12.89, 15.08], [2.17, 11.36, 15.12], [2.23, 12.43, 16.61], [3.12, 10.78, 16.56], [4.0, 12.34, 16.65], [0.19, 10.18, 16.71], [1.17, 13.39, 17.54], [0.1, 14.57, 17.09], [5.22, 13.14, 17.79], [2.13, 15.7, 6.93], [0.0, 19.39, 6.93], [3.74, 15.7, 6.93], [2.93, 18.62, 7.34], [0.86, 16.44, 7.66], [0.0, 17.93, 7.66], [5.01, 16.44, 7.66], [5.0, 17.44, 9.14], [0.0, 15.93, 9.14], [0.87, 17.44, 9.14], [2.94, 15.23, 9.7], [3.81, 18.12, 10.12], [2.93, 19.64, 10.12], [2.05, 18.12, 10.12], [2.05, 19.14, 11.56], [2.93, 17.61, 11.56], [3.81, 19.14, 11.56], [0.0, 16.93, 12.04], [0.86, 19.81, 12.49], [2.91, 16.24, 12.51], [4.98, 19.83, 12.48], [2.02, 15.76, 13.95], [5.83, 19.32, 13.91], [3.79, 15.77, 13.93], [2.89, 18.65, 14.42], [0.83, 16.5, 14.9], [5.78, 18.0, 14.88], [4.93, 16.5, 14.87], [4.88, 17.49, 16.37], [5.79, 15.96, 16.3], [0.76, 17.53, 16.36], [2.88, 15.42, 16.59], [3.64, 18.14, 17.42], [2.82, 19.62, 17.3], [1.82, 18.24, 17.43], [3.8, 2.05, 28.89], [1.97, 3.1, 28.93], [0.95, 1.24, 28.63], [2.13, 3.14, 26.62], [1.07, 1.28, 26.5], [5.03, 2.31, 26.32], [1.31, 1.34, 24.31], [5.27, 2.38, 24.11], [4.2, 0.53, 23.92], [5.52, 2.45, 21.92], [4.44, 0.58, 21.73], [2.54, 1.64, 21.59], [4.64, 0.69, 19.6], [3.71, 19.19, 18.79], [0.89, 2.74, 19.13], [2.96, 4.96, 28.89], [1.13, 6.01, 28.93], [0.11, 4.15, 28.63], [1.29, 6.04, 26.62], [0.23, 4.18, 26.5], [4.2, 5.21, 26.32], [0.47, 4.24, 24.31], [4.43, 5.29, 24.11], [3.36, 3.43, 23.92], [4.67, 5.36, 21.91], [3.61, 3.5, 21.72], [1.7, 4.52, 21.54], [3.84, 3.54, 19.53], [2.72, 1.69, 19.42], [0.08, 5.67, 19.16], [2.12, 7.86, 28.89], [0.29, 8.91, 28.93], [5.14, 7.05, 28.63], [0.45, 8.95, 26.62], [5.26, 7.08, 26.5], [3.36, 8.11, 26.32], [5.5, 7.14, 24.31], [3.59, 8.19, 24.11], [2.52, 6.34, 23.92], [3.8, 8.27, 21.93], [2.75, 6.39, 21.75], [0.84, 7.42, 21.58], [2.95, 6.48, 19.59], [1.98, 4.62, 19.34], [4.98, 8.52, 19.28], [1.28, 10.76, 28.89], [5.32, 11.81, 28.93], [4.3, 9.95, 28.63], [5.48, 11.85, 26.62], [4.42, 9.98, 26.5], [2.52, 11.02, 26.32], [4.66, 10.05, 24.31], [2.75, 11.09, 24.11], [1.68, 9.24, 23.92], [2.94, 11.17, 21.92], [1.88, 9.3, 21.78], [5.82, 10.33, 21.61], [1.98, 9.38, 19.64], [1.08, 7.53, 19.27], [4.06, 11.34, 19.12], [0.44, 13.67, 28.89], [4.48, 14.72, 28.93], [3.46, 12.85, 28.63], [4.64, 14.75, 26.62], [3.58, 12.89, 26.5], [1.68, 13.92, 26.32], [3.82, 12.95, 24.31], [1.91, 14.0, 24.11], [0.84, 12.14, 23.92], [2.1, 14.07, 21.9], [1.03, 12.2, 21.73], [5.01, 13.22, 21.57], [1.13, 12.21, 19.55], [0.1, 10.37, 19.35], [3.24, 14.25, 19.36], [5.47, 16.57, 28.89], [3.64, 17.62, 28.93], [2.62, 15.76, 28.63], [3.81, 17.66, 26.62], [2.75, 15.79, 26.5], [0.84, 16.82, 26.32], [2.99, 15.85, 24.31], [1.08, 16.9, 24.11], [5.87, 15.04, 23.92], [1.28, 16.94, 21.92], [0.21, 15.08, 21.72], [4.23, 16.14, 21.58], [0.37, 15.07, 19.39], [5.07, 13.21, 19.44], [2.57, 17.19, 19.39], [4.63, 19.47, 28.89], [2.8, 0.2, 28.93], [1.79, 18.66, 28.63], [2.97, 0.24, 26.62], [1.91, 18.69, 26.5], [5.87, 19.73, 26.32], [2.15, 18.75, 24.31], [0.24, 19.8, 24.11], [5.03, 17.95, 23.92], [0.47, 19.85, 21.92], [5.28, 17.99, 21.69], [3.38, 19.03, 21.57], [5.48, 18.02, 19.48], [4.38, 16.11, 19.35], [1.73, 20.14, 19.29]], "largest_force_eV_per_A": 0.041}, "run_times": ["structure search with the learned potential PET-MAD and D3 (245 atoms): 435 s on 16 vCPUs (AMD EPYC).", "r²SCAN+rVV10 relaxation of a slab in our DFT code, 3 runs (105 to 245 atoms): 204 to 2,591 s each on 16 vCPUs (Intel Xeon).", "r²SCAN+rVV10 single point of a slab in our DFT code, 3 runs (105 to 245 atoms): 54 to 607 s each on 16 vCPUs (Intel Xeon)."]}